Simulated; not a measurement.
{"formula": "CsSnSe2S", "space_group": "P-1", "property": "lattice thermal conductivity", "of": {"temperature_K": 300}, "method": {"name": "the phonons' Boltzmann equation with three-phonon, four-phonon and isotope scattering, and wave-like tunnelling between branches, on forces from r²SCAN+rVV10", "program": "The DFT code, phono3py 4.13 and FourPhonon 1.3, with our own scripts for the force constants", "known_error": "In our test of r²SCAN near 300 K on 44 crystals that are bonded in three dimensions, it lay typically 13% above single crystals' measured values and 50% above polycrystals', and one in ten was off by a factor of 2."}, "notes": ["Se and S are ordered here on sites with like surroundings, over which a real sample may mix them at random. The conductivity is the ordered model's. Scattering by disorder is left out, so the disordered alloy's may be several times lower, above all where it mixes unlike masses.", "The conductivity is a mean over directions, for the perfect lattice as it is at 0 K, whether or not that survives to this temperature.", "The force constants were fitted to the forces in 142 randomly displaced supercells, with Born charges found by perturbation theory with r²SCAN.", "The strongest bonds set the cubic forces' share, which says little of a loosely held atom.", "The carriers' medians are weighted by the heat that each mode carries, and that of the free path needn't be the product of the other two. These medians follow whichever modes still carry the heat, so more scattering can raise them.", "The carriers' speed along a direction is only its part that way, and the figures that name no direction are of the mean.", "Branches are counted from the lowest at each wavevector.", "The phonons' mesh has 891 wavevectors, and a listed mode's share of the heat is that of all its equivalent wavevectors together. The modes nearest Γ also stand for the longer waves that the mesh misses, so their shares, and those of the lowest frequencies, depend on the mesh. The four-phonon rates are sampled at random, so the lifetime and share of a mode that is scattered mostly that way can be far off.", "Tunnelling between branches is in the conductivity, and is left out of the shares of the heat and of the medians.", "An element's sites are numbered in the order in which the structure lists them.", "Wavevectors q are in the reciprocal axes of the conventional cell.", "The values leave out spin–orbit coupling.", "The remaining notes are on the crystal's structure and ground state.", "The gap in r²SCAN+rVV10 is typically 20 to 30% too narrow, by our tests."], "structure": {"cell": {"a": 6.97, "b": 7.992, "c": 6.855, "alpha": 93.02, "beta": 108.53, "gamma": 115.47}, "sites": [["Cs", "2i", 0.2463, 0.3862, 0.1754], ["Sn", "2i", 0.2204, 0.9304, 0.5158], ["Se", "2i", 0.1838, 0.6141, 0.6274], ["Se", "2i", 0.3376, 0.9476, 0.1992], ["S", "2i", 0.215, 0.2054, 0.6781]], "relaxed_in": "r²SCAN+rVV10", "starting_structure": "a calculated one, made by putting other elements into a structure from the Materials Project or the Crystallography Open Database and relaxing it with the learned potential PET-OMat"}, "values": {"conductivity_W_per_m_K": 0.86, "conductivity_by_axis_W_per_m_K": {"a": 1.3, "b": 0.91, "c": 0.51}, "principal_conductivities_W_per_m_K": [0.43, 0.87, 1.3], "isotopically_pure_conductivity_W_per_m_K": 0.87, "conductivity_in_100_nm_grains_W_per_m_K": 0.68, "conductivity_by_axis_within_one_100_nm_grain_W_per_m_K": {"a": 1.0, "b": 0.71, "c": 0.41}, "frequency_below_which_heat_is_carried_in_100_nm_grains_cm-1": {"50%": 29, "90%": 133}, "percent_of_heat_by_the_lowest_three_branches_in_100_nm_grains": 64, "lattice_thermal_diffusivity_mm2_per_s": 0.69, "isochoric_heat_capacity_MJ_per_m3_K": 1.24, "heat_carriers": {"median_free_path_nm": 17, "median_speed_km_per_s": 1.6, "median_lifetime_ps": 10, "percent_of_heat_capacity_that_carries_half_the_heat": 0.86}, "heat_carriers_along_the_best_direction": {"median_speed_km_per_s": 1.3, "median_lifetime_ps": 9.3, "percent_of_heat_capacity_that_carries_half_the_heat": 0.74}, "heat_carriers_along_the_worst_direction": {"median_speed_km_per_s": 0.89, "median_lifetime_ps": 13, "percent_of_heat_capacity_that_carries_half_the_heat": 0.39}, "frequency_below_which_heat_is_carried_cm-1": {"50%": 24, "90%": 98}, "percent_of_heat_by_frequency_cm-1": {"0 to 20": 34, "20 to 40": 38, "40 to 60": 10, "60 to 80": 6, "80 to 100": 2, "100 to 120": 1, "120 to 140": 2, "140 to 160": 1, "160 to 180": 0, "180 to 200": 1, "over 200": 5}, "percent_of_heat_by_branch": {"1": 23, "2": 23, "3": 25, "4": 3, "5": 3, "6": 3, "7 to 30": 20}, "modes_that_carry_the_most_heat": [{"branch": 3, "at": "q = (1/9, 0, −1/11)", "equivalent_wavevectors": 2, "frequency_cm-1": 21, "speed_km_per_s": 3.4, "lifetime_ps": 30, "percent_of_heat": 2.6}, {"branch": 3, "at": "q = (0, 1/9, 0)", "equivalent_wavevectors": 2, "frequency_cm-1": 17, "speed_km_per_s": 3.1, "lifetime_ps": 37, "percent_of_heat": 2.4}, {"branch": 3, "at": "q = (1/9, −1/9, 0)", "equivalent_wavevectors": 2, "frequency_cm-1": 23, "speed_km_per_s": 3.6, "lifetime_ps": 24, "percent_of_heat": 2.4}, {"branch": 1, "at": "q = (0, 0, 1/11)", "equivalent_wavevectors": 2, "frequency_cm-1": 5, "speed_km_per_s": 1.6, "lifetime_ps": 130, "percent_of_heat": 2.0}, {"branch": 3, "at": "q = (1/9, 0, 0)", "equivalent_wavevectors": 2, "frequency_cm-1": 23, "speed_km_per_s": 3.5, "lifetime_ps": 19, "percent_of_heat": 1.7}, {"branch": 3, "at": "q = (0, 1/9, −1/11)", "equivalent_wavevectors": 2, "frequency_cm-1": 16, "speed_km_per_s": 2.8, "lifetime_ps": 31, "percent_of_heat": 1.6}, {"branch": 3, "at": "q = (0, 0, 1/11)", "equivalent_wavevectors": 2, "frequency_cm-1": 11, "speed_km_per_s": 2.5, "lifetime_ps": 37, "percent_of_heat": 1.5}, {"branch": 3, "at": "q = (−1/9, 1/9, 1/11)", "equivalent_wavevectors": 2, "frequency_cm-1": 24, "speed_km_per_s": 3.4, "lifetime_ps": 18, "percent_of_heat": 1.4}], "heat_capacity_weighted_anharmonic_linewidth_percent_of_frequency": 3.4, "cubic_forces_at_classical_thermal_displacements_percent_of_harmonic": 20, "four_phonon_percent_of_heat_carrying_phonons_scattering": 16, "tunnelling_percent_of_conductivity": 12}, "ground_state": {"method": "r²SCAN+rVV10", "program": "dft", "energy_above_hull_meV_per_atom": 0, "magnetic_order": "none"}, "notes_on_the_results": {"notes": ["The direction of the lowest principal value lies 19° from c.", "The conductivity would be 18% higher without four-phonon scattering, and 1% lower in the relaxation-time approximation.", "Our own correction for the longest sound waves, which phono3py's mesh samples poorly, gives 12% of the conductivity.", "The grains' walls are taken to scatter every phonon. The conductivity in grains includes 0.10 W/(m K) of tunnelling, which was calculated again with the walls' scattering added to the modes' widths. The values by axis within one grain include tunnelling.", "Tunnelling isn't calculated again for the mean values without four-phonon scattering and with one isotope of each element, but is held at 0.10 W/(m K).", "By the fitted force constants, the lowest optical mode at Γ is 41 cm⁻¹, moving the atoms mostly along b, with 85% of its kinetic energy on Cs and 14% on Se; and the lowest mode of the waves that double the cell, at q = (0, 0, 1/2), is 18 cm⁻¹, moving the atoms mostly along b, with 39% of its kinetic energy on Se (21% on Se2 and 18% on Se1), 28% on Cs and 27% on Sn. Under 40 cm⁻¹ the fit can be off by tens of cm⁻¹, and can hide a weak instability. A mode can be low because its atoms are heavy, so these shares needn't show which atom is held most loosely.", "A separate calculation of its harmonic spectrum, by frozen waves, found no imaginary mode at its own wavevectors."]}, "run_times": {"this_property": ["Drawing of randomly displaced supercells: 2 s on 4 vCPUs (Intel Xeon).", "r²SCAN+rVV10 single point, 124 runs: from 7 s (30 atoms, 2×2×2 k-mesh) to 52 s (50 atoms, 4 k-points) on 16 vCPUs (Intel Xeon), summing to 34 min.", "r²SCAN+rVV10 single point, 22 runs (30 atoms): from 20 s (4 k-points) to 37 s (6 k-points) on 4 vCPUs (Intel Xeon), summing to 11 min.", "r²SCAN DFPT permittivity and Born charges with their ground state (10 atoms, 48 k-points, further k-points of its own for the field's response): 40 s on 16 vCPUs (Intel Xeon).", "phono3py and FourPhonon, phonon Boltzmann transport with three-phonon scattering and randomly sampled four-phonon processes, after a fit of force constants to given forces (10 atoms, 891 three-phonon q-points): 7.4 min on 16 vCPUs (Intel Xeon).", "Together these used 12 vCPU-hours."]}}